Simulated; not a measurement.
{"formula": "BaRh2AsP", "space_group": "I4mm", "property": "Bader charges", "method": {"name": "r²SCAN, with Bader's analysis of the density", "program": "our DFT code", "known_error": "In our tests on over 100 crystals, our DFT code's and VASP's mean charges of an element differed by 0.01 e in the median, and by about 0.3 e at most, in perchlorates, where our DFT code's match a calculation with all the electrons."}, "notes": ["A Bader charge is not an oxidation state: in a salt it's usually smaller, and in an alloy it also counts how the atoms share the space.", "Our own script averages the atoms' charges, and gives any maximum of the density on a bond between two like atoms of a non-metal or metalloid to those atoms.", "Electrons between the atoms, as in an electride, count as an atom's unless the density has a maximum there."], "structure": {"cell": {"a": 3.989, "c": 12.952}, "sites": [["Ba", "2a", 0, 0, 0], ["Rh", "4b", 0, 0.5, 0.2388], ["As", "2a", 0, 0, 0.3508], ["P", "2a", 0, 0, 0.6465]], "relaxed_in": "r²SCAN", "starting_structure": "a calculated one from the Open Quantum Materials Database"}, "values": {"mean_charges_e": {"Ba": 1.3, "Rh": -0.21, "As": -0.43, "P": -0.43}, "mean_basin_volumes_Å3": {"Ba": 26.1, "Rh": 17.5, "As": 22.5, "P": 19.4}}, "ground_state": {"method": "r²SCAN", "program": "our DFT code", "energy_above_hull_meV_per_atom": 2, "magnetic_order": "none"}, "run_times": {"this_property": ["Our DFT code, r²SCAN single point with Bader charges (5 atoms, 972 k-points): 26 s on 4 vCPUs (AMD EPYC)."]}}